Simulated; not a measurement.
{"formula": "CoO", "space_group": "Fm-3m", "property": "sound speeds, the Debye temperature, and rough estimates of the thermal conductivity", "method": {"name": "Christoffel's equation for sound, starting from the crystal as relaxed in r²SCAN", "program": "dft", "run_in": "r²SCAN", "by_quantity": ["Debye temperature, longitudinal speed of sound, transverse speed of sound: r²SCAN, from the elastic constants"], "in_general": "The elastic constants, from strained cells in the ground state's own method, give the speeds and the Debye temperature. Cahill's model gives the conductivity of a glass, and Slack's formula a rough one for the crystal, with no scattering calculated and the anharmonicity guessed from Poisson's ratio. In our test on 51 measured crystals, with r²SCAN's elastic constants, Slack's was typically off by a factor of 2.6, either way. The ground state's own program gives the stresses. Our own scripts fit the elastic constants to them, and apply the published formulas."}, "values": {"longitudinal_sound_speed_of_a_polycrystal_in_km/s": 6.65, "shear_sound_speed_of_a_polycrystal_in_km/s": 3.24, "Debye_mean_of_the_sound_speeds_in_km/s": 3.63, "highest_sound_speed_in_any_direction_in_km/s": 6.74, "lowest_sound_speed_in_any_direction_in_km/s": 3.15, "acoustic_impedance_of_a_polycrystal_in_MRayl": 43.7, "Debye_temperature_from_the_elastic_constants_in_K": 512, "least_lattice_thermal_conductivity_at_300_K_by_Cahill's_model_in_W/(m_K)": 1.31, "lattice_thermal_conductivity_at_300_K_by_Slack's_formula_in_W/(m_K)": 15.4}, "structure": {"cell": {"a": 4.23}, "sites": [["Co", "4a", 0, 0, 0], ["O", "4b", 0.5, 0.5, 0.5]], "relaxed_in": "r²SCAN", "starting_structure": "a measured one from the Crystallography Open Database"}, "notes_on_the_results": {"notes": ["Sound, from the elastic constants by the DFT code's r²SCAN: in a polycrystal 6.65 km/s lengthwise and 3.24 in shear, from a bulk modulus of 199 GPa, a shear modulus of 68.8 GPa and a density of 6.58 g/cm³. Its acoustic impedance is 43.7 MRayl.", "The three waves' speeds in km/s are 6.74, 3.15 and 3.15 along a. Over all directions they range from 3.15 to 6.74.", "Debye temperature: 512 K, from a mean speed of 3.63 km/s, which is over the single crystal's directions and weights the slowest waves most.", "Cahill's model gives 1.31 W/(m K) at 300 K for the conductivity that its lattice would have as a glass, which is roughly the least that it could have.", "Slack's formula gives 15 W/(m K) at 300 K, for 2 atoms in the primitive cell and a Grüneisen parameter of 2.09, which is only guessed from Poisson's ratio, 0.35. No scattering of phonons was calculated."]}, "run_times": {"this_calculation": ["r²SCAN relaxation in a fixed cell for the elastic constants, with its SCF unconverged, 4 runs (4 atoms, 1,372 k-points, spin-polarised): 11 to 57 s each on 16 vCPUs (Intel Xeon), summing to 2.6 min.", "r²SCAN relaxation in a fixed cell for the elastic constants, 6 runs (4 atoms, 1,372 k-points, spin-polarised, 1 step): 8 to 56 s each on 16 vCPUs (Intel Xeon), summing to 3.2 min.", "Together these used 93 vCPU-minutes."]}}